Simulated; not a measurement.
{"material": "amorphous SiO₂/largely crystalline HfO₂ with an oxide layer of Sn", "family": "dipole layers between amorphous silica and largely crystalline hafnia", "design": {"dopant": "Sn", "codopant": null, "share": 50}, "added_cations_1e14_per_cm2": {"Sn": 7.26}, "method": "Learned potentials made this structure. NEP89 quenched the two films, and PET-MAD relaxed them, and then, with every mass set to 25 u, melted the middle of the stack at 5000 K, held it at 3200 K for 4.5 ps, cooled it to 1400 K in 9 ps and then to 100 K, and relaxed it. r²SCAN at 500 eV (PAW, Γ point, dipole correction) then relaxed it for up to 12 steps, towards 0.12 eV/Å. Atoms tagged 0 stayed where the potentials put them, and those tagged 2 moved as one body. The undoped stacks' and crystalline oxides' values were calculated beforehand in the DFT code, with the same PAW files. A threshold shift is the vacuum step of a blank, which is the same stack with a layer of HfO₂, less this stack's.", "check_against_measurements": "This method missed its check: for six elements, differences between mean shifts were 0.32 V off, where 0.25 was allowed and predicting no change gives 0.44. That supports a large change's direction, and not its size. The other quantities are unchecked. No measured shift was compared for Sn.", "limits": "There is no silicon channel, gate metal or fixed charge, and the layer was put at the interface by hand. The potentials have no explicit long-range electrostatics. PET-MAD's energies favour large dipoles more than r²SCAN's do, so it probably exaggerates differences between layers. The slab's free faces can set its gap. The melt's height is fixed by an assumed volume for each oxide, which the added thickness mostly repeats.", "note": "This is one small glass. Its step scatters from glass to glass by 0.6 to 1.2 V, depending on the layer, so only the mean of many is a prediction. A state's shares are as the DFT code divides it among the atoms, and another division would give other shares.", "zero_of_the_shifts": "The blank only adds HfO₂ to HfO₂, which should shift nothing, yet its vacuum step lies 0.26 ± 0.05 V from that of the stack with no layer, for an unknown cause. So the zero of these shifts is unsure by about that much, and those from the blank were mostly more negative than the measured ones. This layer's mean shift is negative from the blank and positive from the stack with no layer, so the calculation doesn't show which way it moves a threshold.", "threshold_shift_of_all_cells_V": {"mean": -0.005, "standard_error": 0.066, "cells": 121, "mean_from_the_stack_with_no_layer": 0.246}, "r2SCAN": {"vacuum_step_hafnia_less_silica_eV": -1.421, "slab_gap_eV": 2.421, "highest_filled_state_shares": {"Si": 0.01, "O": 0.96, "Hf": 0.02, "Sn": 0.01}, "lowest_empty_state_shares": {"Si": 0.05, "O": 0.59, "Hf": 0.0, "Sn": 0.36}, "threshold_shift_V": -0.981, "largest_force_left_eV_per_angstrom": 0.105, "dopants": {"Sn": {"effective_coordination_number": 5.13, "oxygen_bond_angstrom": 2.035, "share_of_its_oxygens_on_Si": 0.42, "share_of_its_oxygens_on_Hf": 0.55}}, "Si_O_Si_bridges": 38, "oxygens_on_one_Si": 20, "O_O_bonds": 0}, "structure_from_the_learned_potentials": {"cell_angstrom": [10.5, 10.5, 29.0], "elements": "Si O O O O O Si Si Si O O Si O O O O Si O Si O O Si Si O O O Si O O Si O O Si Si O Si O Si O O Si Si Si O O O O O Si O O O O O O O O O Si O O O Si O Si O Si O O O Si O Hf Hf Hf O O O O O O O O O O O O Hf Hf Hf O O Hf Hf Hf O Hf Hf O Hf Hf O O O O O Hf O O O Hf Hf O Hf O O O Hf O Hf O O O O O O O O Hf O O O O O O Hf Hf Hf O Hf O O O O O Sn O O O Sn O O O O O O Sn Sn Sn O Sn O O O O O Sn Sn", "tags": "111000101110100101011000000101000111100011001001010100101011011010010101222211222112211111121122212121211122111121112212211112222212212122211122111111111111111111111111", "positions_angstrom": [[9.512, 5.478, 11.192], [9.076, 4.344, 12.25], [4.922, 6.396, 11.681], [1.648, 9.165, 5.485], [3.771, 7.743, 5.107], [7.476, 1.032, 5.748], [0.909, 10.495, 11.376], [8.667, 5.42, 8.162], [0.495, 5.53, 15.545], [2.42, 10.427, 10.81], [0.217, 9.043, 11.718], [5.131, 8.196, 5.894], [0.959, 9.902, 17.977], [7.151, 5.95, 8.042], [3.136, 3.356, 7.051], [6.414, 1.149, 13.469], [9.757, 3.975, 6.139], [8.757, 6.865, 11.588], [4.71, 3.02, 7.023], [4.951, 0.983, 10.418], [2.016, 4.301, 9.24], [0.182, 9.459, 6.101], [2.316, 7.725, 5.804], [6.136, 0.165, 7.771], [9.752, 8.157, 5.764], [8.655, 4.036, 7.328], [6.038, 0.501, 6.211], [2.716, 7.59, 12.501], [9.465, 2.635, 5.334], [1.691, 4.427, 10.845], [4.958, 1.707, 6.085], [1.26, 6.576, 5.384], [10.224, 6.617, 5.949], [3.904, 7.667, 11.416], [7.327, 9.793, 11.438], [5.6, 2.504, 10.062], [0.719, 6.359, 14.168], [5.891, 5.716, 7.053], [1.317, 1.88, 8.352], [0.708, 3.971, 6.856], [7.622, 0.365, 12.706], [5.59, 3.943, 15.067], [0.189, 0.71, 8.511], [9.818, 6.382, 7.52], [9.969, 6.429, 16.534], [0.458, 9.828, 7.677], [9.933, 0.17, 5.386], [8.349, 9.156, 9.124], [9.016, 1.282, 6.102], [0.947, 3.056, 11.242], [6.062, 6.858, 5.879], [4.571, 9.177, 11.565], [9.345, 1.273, 7.722], [4.539, 5.926, 7.944], [3.522, 7.562, 9.806], [2.402, 7.455, 7.414], [8.994, 5.116, 9.694], [9.585, 5.311, 5.211], [3.914, 0.172, 11.436], [5.363, 3.717, 11.088], [4.741, 8.423, 7.465], [3.03, 4.612, 11.748], [6.558, 0.111, 14.812], [5.104, 2.772, 8.567], [4.62, 4.825, 12.078], [5.697, 9.625, 5.388], [1.774, 3.389, 7.921], [0.636, 5.652, 11.082], [5.662, 4.224, 6.453], [5.521, 5.048, 16.312], [3.788, 7.325, 8.221], [10.467, 0.448, 10.082], [4.382, 4.501, 23.453], [7.882, 9.754, 23.471], [6.131, 1.837, 22.356], [7.882, 0.722, 22.078], [2.26, 1.133, 16.103], [9.733, 1.982, 14.354], [6.133, 8.46, 23.84], [4.383, 3.248, 21.868], [7.885, 8.503, 21.886], [9.676, 9.791, 20.048], [4.45, 2.059, 18.162], [6.129, 5.649, 23.885], [6.128, 0.403, 23.892], [8.678, 1.274, 11.974], [6.316, 4.443, 19.379], [2.504, 6.258, 17.875], [4.416, 8.66, 19.617], [5.809, 5.908, 18.09], [6.038, 7.372, 20.189], [4.382, 0.721, 22.071], [9.656, 5.829, 18.657], [0.735, 3.298, 19.818], [4.381, 9.756, 23.468], [0.881, 0.722, 22.072], [0.881, 4.503, 23.458], [7.935, 3.213, 19.7], [4.384, 8.501, 21.884], [8.799, 2.937, 16.071], [7.88, 4.501, 23.456], [6.891, 0.763, 16.234], [2.632, 0.406, 23.889], [2.671, 2.388, 20.118], [7.867, 1.609, 18.365], [1.996, 7.866, 16.243], [2.633, 7.091, 22.365], [9.628, 3.209, 23.831], [7.74, 6.71, 18.354], [7.16, 3.475, 15.132], [4.533, 3.328, 19.735], [1.03, 8.794, 19.866], [9.635, 8.462, 23.841], [7.935, 8.386, 19.632], [9.569, 7.214, 20.246], [4.295, 10.067, 17.993], [7.882, 5.977, 22.073], [9.631, 1.84, 22.36], [2.652, 10.029, 19.882], [9.633, 7.092, 22.366], [2.633, 5.65, 23.886], [0.838, 1.892, 18.422], [9.609, 1.992, 20.231], [6.393, 9.736, 19.384], [3.912, 4.957, 18.718], [2.633, 3.21, 23.824], [0.877, 3.249, 21.874], [9.633, 0.405, 23.893], [2.632, 1.838, 22.354], [7.881, 3.25, 21.871], [4.367, 7.352, 18.027], [9.631, 5.65, 23.886], [0.883, 5.974, 22.072], [2.694, 7.432, 20.154], [0.882, 8.5, 21.884], [3.771, 0.917, 14.653], [0.882, 9.756, 23.467], [6.132, 7.092, 22.364], [6.13, 3.208, 23.825], [2.63, 0.851, 18.248], [6.129, 2.069, 20.245], [8.758, 4.027, 17.835], [4.383, 5.974, 22.067], [2.632, 8.462, 23.838], [10.162, 4.178, 15.373], [7.106, 0.157, 9.434], [1.919, 5.248, 16.29], [9.493, 4.512, 20.172], [2.268, 9.981, 14.171], [1.78, 8.04, 14.205], [9.754, 1.093, 16.517], [7.162, 2.046, 9.946], [4.63, 2.63, 15.224], [5.089, 9.968, 14.945], [0.731, 0.918, 12.69], [0.759, 7.364, 18.437], [0.025, 8.402, 16.796], [8.981, 8.637, 10.913], [0.574, 0.569, 14.96], [1.124, 4.947, 18.807], [10.003, 2.627, 12.505], [8.856, 9.127, 17.766], [5.124, 4.596, 13.603], [10.462, 9.136, 14.937], [7.828, 9.863, 14.027], [3.773, 1.139, 12.696], [9.677, 0.548, 18.458], [6.023, 0.714, 18.084]]}, "structure_after_r2SCAN": {"cell_angstrom": [10.5, 10.5, 29.0], "elements": "Si O O O O O Si Si Si O O Si O O O O Si O Si O O Si Si O O O Si O O Si O O Si Si O Si O Si O O Si Si Si O O O O O Si O O O O O O O O O Si O O O Si O Si O Si O O O Si O Hf Hf Hf O O O O O O O O O O O O Hf Hf Hf O O Hf Hf Hf O Hf Hf O Hf Hf O O O O O Hf O O O Hf Hf O Hf O O O Hf O Hf O O O O O O O O Hf O O O O O O Hf Hf Hf O Hf O O O O O Sn O O O Sn O O O O O O Sn Sn Sn O Sn O O O O O Sn Sn", "tags": "111000101110100101011000000101000111100011001001010100101011011010010101222211222112211111121122212121211122111121112212211112222212212122211122111111111111111111111111", "positions_angstrom": [[9.502, 5.41, 11.2], [9.021, 4.208, 12.153], [4.968, 6.309, 11.581], [1.648, 9.165, 5.485], [3.771, 7.743, 5.107], [7.476, 1.032, 5.748], [0.952, 10.386, 11.292], [8.667, 5.42, 8.162], [0.408, 5.33, 15.274], [2.446, 10.313, 10.693], [0.249, 8.933, 11.599], [5.131, 8.196, 5.894], [0.842, 9.692, 17.709], [7.151, 5.95, 8.042], [3.136, 3.356, 7.051], [6.379, 0.995, 13.32], [9.757, 3.975, 6.139], [8.771, 6.801, 11.64], [4.71, 3.02, 7.023], [4.982, 0.903, 10.359], [1.994, 4.304, 9.228], [0.182, 9.459, 6.101], [2.316, 7.725, 5.804], [6.136, 0.165, 7.771], [9.752, 8.157, 5.764], [8.655, 4.036, 7.328], [6.038, 0.501, 6.211], [2.756, 7.425, 12.417], [9.465, 2.635, 5.334], [1.68, 4.378, 10.831], [4.958, 1.707, 6.085], [1.26, 6.576, 5.384], [10.224, 6.617, 5.949], [3.954, 7.586, 11.371], [7.281, 9.634, 11.31], [5.622, 2.425, 10.03], [0.636, 6.194, 13.919], [5.891, 5.716, 7.053], [1.317, 1.88, 8.352], [0.708, 3.971, 6.856], [7.584, 0.194, 12.59], [5.519, 3.78, 14.935], [0.189, 0.71, 8.511], [9.818, 6.382, 7.52], [9.866, 6.214, 16.255], [0.458, 9.828, 7.677], [9.933, 0.17, 5.386], [8.472, 9.136, 9.051], [9.016, 1.282, 6.102], [0.944, 2.997, 11.211], [6.062, 6.858, 5.879], [4.588, 9.102, 11.546], [9.345, 1.273, 7.722], [4.539, 5.926, 7.944], [3.524, 7.543, 9.788], [2.402, 7.455, 7.414], [8.997, 5.131, 9.685], [9.585, 5.311, 5.211], [3.929, 0.085, 11.344], [5.39, 3.632, 11.056], [4.741, 8.423, 7.465], [3.042, 4.549, 11.682], [6.454, -0.085, 14.643], [5.104, 2.772, 8.567], [4.631, 4.751, 11.995], [5.697, 9.625, 5.388], [1.774, 3.389, 7.921], [0.62, 5.586, 11.093], [5.662, 4.224, 6.453], [5.45, 4.858, 16.181], [3.788, 7.325, 8.221], [10.489, 0.432, 10.066], [4.268, 4.236, 23.148], [7.768, 9.489, 23.167], [6.018, 1.572, 22.052], [7.768, 0.457, 21.774], [2.134, 0.991, 15.89], [9.609, 1.766, 14.153], [6.02, 8.194, 23.536], [4.269, 2.983, 21.564], [7.772, 8.238, 21.581], [9.548, 9.565, 19.787], [4.326, 1.893, 17.872], [6.016, 5.383, 23.581], [6.015, 0.138, 23.588], [8.665, 1.064, 11.823], [6.206, 4.223, 19.166], [2.405, 6.061, 17.611], [4.292, 8.45, 19.332], [5.713, 5.755, 17.939], [5.906, 7.107, 19.863], [4.268, 0.456, 21.766], [9.564, 5.611, 18.38], [0.619, 3.093, 19.528], [4.267, 9.49, 23.163], [0.768, 0.457, 21.767], [0.768, 4.238, 23.154], [7.834, 3.01, 19.427], [4.27, 8.236, 21.58], [8.725, 2.736, 15.842], [7.766, 4.236, 23.152], [6.751, 0.54, 16.075], [2.518, 0.14, 23.584], [2.559, 2.148, 19.804], [7.777, 1.414, 18.108], [1.9, 7.673, 16.023], [2.52, 6.826, 22.061], [9.514, 2.944, 23.527], [7.663, 6.496, 18.085], [7.077, 3.289, 14.966], [4.412, 3.14, 19.449], [0.911, 8.569, 19.586], [9.521, 8.196, 23.537], [7.843, 8.168, 19.346], [9.471, 6.988, 19.957], [4.195, 9.906, 17.779], [7.768, 5.712, 21.768], [9.517, 1.575, 22.056], [2.522, 9.813, 19.633], [9.519, 6.827, 22.062], [2.52, 5.385, 23.582], [0.707, 1.687, 18.146], [9.499, 1.762, 19.942], [6.289, 9.499, 19.136], [3.802, 4.788, 18.514], [2.519, 2.944, 23.519], [0.763, 2.984, 21.57], [9.519, 0.139, 23.588], [2.518, 1.573, 22.05], [7.767, 2.984, 21.567], [4.251, 7.178, 17.741], [9.518, 5.384, 23.582], [0.77, 5.709, 21.768], [2.57, 7.206, 19.843], [0.768, 8.235, 21.58], [3.683, 0.767, 14.508], [0.768, 9.491, 23.163], [6.019, 6.827, 22.06], [6.017, 2.942, 23.521], [2.515, 0.676, 18.043], [6.003, 1.794, 19.906], [8.692, 3.811, 17.586], [4.269, 5.709, 21.763], [2.518, 8.197, 23.534], [10.097, 3.964, 15.094], [7.201, 0.122, 9.371], [1.832, 5.049, 16.018], [9.393, 4.294, 19.907], [2.199, 9.804, 13.984], [1.706, 7.871, 14.016], [9.634, 0.864, 16.273], [7.191, 2.005, 9.883], [4.55, 2.476, 15.049], [4.98, 9.785, 14.712], [0.751, 0.824, 12.59], [0.641, 7.145, 18.158], [-0.099, 8.19, 16.535], [8.984, 8.522, 10.849], [0.495, 0.38, 14.761], [1.023, 4.735, 18.523], [9.939, 2.485, 12.358], [8.745, 8.903, 17.504], [5.084, 4.524, 13.523], [10.38, 8.95, 14.686], [7.748, 9.673, 13.892], [3.71, 1.069, 12.576], [9.563, 0.334, 18.21], [5.91, 0.554, 17.928]]}, "run_times": ["melt and quench of 2 cells with the learned potential PET-MAD, 64 runs (168 atoms): 2,210 to 6,397 s each on 4 vCPUs (AMD EPYC, Intel Xeon).", "r²SCAN relaxation, 126 runs (168 atoms): 108 to 1,826 s each on 16 vCPUs (AMD EPYC, Intel Xeon).", "HSE06 single point, 4 runs (168 atoms): 455 to 894 s each on 16 vCPUs (AMD EPYC, Intel Xeon)."]}